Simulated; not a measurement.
{"material": "amorphous Zr₇₀Si₃₀ oxide", "family": "amorphous high-κ oxides", "design": {"base": "Zr", "second": "Si", "second_percent": 30, "third": null, "third_percent": 0, "fourth": null, "fourth_percent": 0, "nitrogen": 0}, "nominal_atomic_percent": {"O": 66.67, "Si": 10.0, "Zr": 23.33}, "method": "One cell of this glass, which learned potentials quenched from the melt and DFT then relaxed. One cell's values scatter about the glass's. Springs kept the hot anions from pairing. So fast a quench leaves more disorder than a real glass has, and the composition may really crystallise or unmix. VASP then calculated the cells in r²SCAN+rVV10 at one k-point, without spin. A cell counts as relaxed if no force is over 0.15 eV/Å. A learned potential proposes how the ions follow a strain or a field, and directions in which it slides are pinned. That can leave one cell's modulus a fifth too high. The moduli are Voigt's averages, an upper bound. Neighbours are counted within 1.32 times the cation's usual distance to its three nearest anions, and their means are over the cations. The mean bond length averages each kind of bond's median. The formation energy is from the elements' crystals and molecules, whose runs had their own cutoff and k-meshes, with no correction. The electrons' responses are plain r²SCAN's. The spectrum is of independent electrons on a finer mesh, with the empty bands raised by HSE06's shift. Tauc's line is fitted where α is 30,000 to 200,000 per cm, and no gap is given where it ends well below the cells' lowest transitions. The index is at 633 nm, from ε∞ in a finite field, with that spectrum's dispersion.", "check_against_measurements": {"summary": "Against measurements on dense films and bulk glasses of oxides and oxynitrides, this method's mean error, and its root-mean-square error in a change, were: density 1% low and 5% (45 cases); Young's modulus 18% low and 21% (29 cases); index 1% high and 3% (34 cases); dielectric constant κ 3% low and 37% (76 cases); Tauc gap 13% low and 23% (31 cases, and 1 with no value). Over amorphous materials of all sorts, they were 1% high and 2% for 50 bond lengths, and 1% high and 13% for 53 coordination numbers. No formation energy or thermal conductivity was compared.", "properties": {"density": {"bar": "met", "least_change_taken_as_resolved": "12%"}, "Young's modulus": {"bar": "missed, with an error in a change of 21% (23% among films), against a bar of 11% and 64% for predicting no change", "least_change_taken_as_resolved": "26%"}, "refractive index": {"bar": "missed, with an error in a change of 4.1% among films, against a bar of 3.5% and 19% for predicting no change", "least_change_taken_as_resolved": "7%"}, "dielectric constant κ": {"bar": "missed, with an error in a change of 37% (45% among films), against a bar of 15% and 90% for predicting no change", "least_change_taken_as_resolved": "57%"}, "Tauc gap": {"bar": "missed, with an error in a change of 23%, against a bar of 9% and 39% for predicting no change", "least_change_taken_as_resolved": "26%"}, "mean bond length": {"bar": "missed, with an error in a change of 2.7% among films, against a bar of 2% and 22% for predicting no change", "least_change_taken_as_resolved": "4%"}, "mean coordination number": {"bar": "missed, with an error in a change of 13% (15% among films), against a bar of 10% and 69% for predicting no change", "least_change_taken_as_resolved": "17%"}}}, "known_limit": "In the comparison with measurements, five of nine films with much La or Zr had a calculated κ of 1.6 to 1.8 times the measured one, though two of LaLuO₃ had a third too little. So a rise in κ that comes from adding either may not be real.", "atoms_in_the_cell": {"O": 68, "Si": 10, "Zr": 24}, "density_g_per_cm3": 4.382, "youngs_modulus_gpa": 110.612, "mean_coordination": 5.618, "mean_bond_length_angstrom": 2.021, "formation_energy_ev_per_atom": -3.406, "static_dielectric_constant": 14.985, "refractive_index": 1.959, "tauc_gap_ev": 5.222, "bulk_modulus_gpa": 94.883, "shear_modulus_gpa": 42.357, "electronic_dielectric_constant": 3.725, "hse06_gap_between_levels_at_gamma_ev": 5.048, "failures": [], "structure_from_the_learned_potential": {"cubic_cell_side_angstrom": 11.083, "positions_angstrom": {"O": [[3.162, 7.392, 6.206], [6.697, 0.528, 6.638], [2.015, 5.438, 7.951], [4.712, 4.226, 8.41], [2.68, 4.855, 3.154], [7.645, 0.046, 0.887], [0.771, 4.97, 5.309], [0.162, 1.454, 5.922], [9.04, 10.032, 4.097], [7.328, 5.616, 8.33], [1.557, 8.863, 0.336], [7.578, 2.571, 7.966], [10.755, 9.784, 1.649], [9.393, 10.706, 6.783], [1.622, 2.85, 4.402], [3.408, 9.545, 4.884], [7.869, 2.646, 1.758], [10.59, 7.398, 3.74], [2.606, 2.737, 9.293], [3.032, 0.134, 10.488], [6.317, 8.966, 1.221], [9.903, 4.272, 6.845], [9.127, 10.66, 9.531], [2.818, 8.273, 9.088], [4.236, 10.583, 2.612], [3.407, 4.486, 5.619], [4.657, 1.641, 8.031], [4.845, 6.636, 8.998], [8.604, 2.185, 5.542], [2.925, 1.82, 1.871], [4.035, 7.849, 0.277], [0.467, 2.092, 1.117], [10.929, 8.811, 9.84], [2.074, 6.406, 1.145], [7.884, 6.663, 2.484], [9.258, 4.966, 0.788], [6.436, 0.261, 9.679], [9.299, 1.992, 10.73], [5.539, 3.623, 3.165], [5.009, 2.895, 10.469], [0.313, 4.602, 2.162], [0.544, 10.458, 7.815], [6.298, 9.324, 4.122], [7.0, 6.628, 10.854], [9.118, 4.225, 3.672], [2.561, 3.942, 0.688], [2.698, 8.442, 2.622], [1.62, 10.707, 3.251], [6.292, 3.042, 5.616], [5.795, 9.219, 6.752], [8.243, 8.175, 9.092], [5.597, 1.498, 1.395], [8.989, 8.618, 0.316], [0.21, 7.78, 7.255], [0.489, 0.53, 10.258], [5.524, 8.977, 9.372], [4.979, 7.01, 3.361], [6.998, 0.806, 3.876], [5.641, 6.582, 6.319], [10.351, 2.032, 3.299], [7.478, 3.786, 10.227], [10.061, 5.679, 9.077], [10.639, 7.101, 0.898], [0.729, 9.582, 5.308], [5.212, 5.149, 0.884], [10.289, 1.615, 8.331], [8.261, 8.402, 6.59], [3.192, 10.347, 7.755]], "Si": [[2.591, 7.901, 1.105], [10.04, 0.889, 9.795], [10.677, 0.582, 7.108], [7.224, 2.09, 6.489], [3.021, 9.878, 3.331], [4.176, 2.803, 8.991], [1.842, 4.943, 1.733], [2.167, 4.37, 4.634], [10.734, 8.715, 0.438], [4.248, 7.967, 9.726]], "Zr": [[5.202, 10.84, 8.059], [5.914, 5.008, 10.065], [8.632, 4.155, 8.475], [6.744, 7.611, 7.731], [6.206, 10.757, 2.417], [4.488, 3.245, 1.613], [9.743, 6.012, 2.671], [0.258, 5.778, 7.332], [1.223, 1.547, 2.943], [10.411, 3.145, 5.102], [7.619, 10.142, 5.427], [1.783, 10.03, 9.576], [9.785, 3.098, 1.513], [10.767, 9.345, 3.619], [2.081, 1.837, 10.993], [7.399, 9.626, 10.642], [6.115, 6.96, 1.737], [9.792, 9.06, 8.021], [7.009, 1.799, 11.026], [2.054, 9.061, 6.561], [4.922, 8.02, 5.014], [9.051, 6.617, 10.673], [7.246, 2.837, 3.785], [3.854, 5.644, 7.128]]}}, "structure_relaxed_by_dft": {"cubic_cell_side_angstrom": 11.047, "positions_angstrom": {"O": [[3.233, 7.35, 6.223], [6.708, 0.544, 6.652], [2.071, 5.391, 7.941], [4.691, 4.199, 8.433], [2.648, 4.842, 3.11], [7.589, 0.059, 0.888], [0.749, 5.033, 5.3], [0.144, 1.392, 5.763], [9.025, 9.985, 4.064], [7.532, 5.54, 8.501], [1.554, 8.864, 0.315], [7.543, 2.671, 7.925], [10.708, 9.791, 1.628], [9.351, 10.642, 6.732], [1.532, 2.907, 4.393], [3.41, 9.482, 4.882], [7.895, 2.576, 1.749], [10.579, 7.351, 3.686], [2.526, 2.7, 9.224], [3.033, 0.14, 10.506], [6.273, 8.947, 1.221], [9.94, 4.156, 6.956], [9.096, 10.689, 9.502], [2.785, 8.23, 9.036], [4.206, 10.533, 2.601], [3.387, 4.466, 5.574], [4.643, 1.619, 8.028], [4.92, 6.68, 8.901], [8.558, 2.218, 5.533], [2.885, 1.867, 1.967], [4.009, 7.775, 0.264], [0.444, 2.029, 1.127], [10.879, 8.827, 9.802], [1.997, 6.397, 1.113], [7.802, 6.662, 2.496], [9.175, 4.952, 0.71], [6.445, 0.314, 9.629], [9.351, 2.217, 10.465], [5.61, 3.757, 3.129], [4.847, 2.814, 10.502], [0.261, 4.589, 2.131], [0.555, 10.437, 7.757], [6.291, 9.278, 4.104], [6.938, 6.653, 10.837], [9.05, 4.253, 3.691], [2.502, 3.932, 0.658], [2.645, 8.4, 2.611], [1.601, 10.655, 3.286], [6.205, 2.998, 5.562], [5.948, 9.108, 6.767], [8.185, 8.214, 9.019], [5.553, 1.541, 1.508], [8.919, 8.609, 0.289], [0.27, 7.735, 7.298], [0.507, 0.594, 10.162], [5.391, 9.103, 9.463], [4.891, 7.001, 3.356], [6.996, 0.764, 3.918], [5.7, 6.45, 6.225], [10.264, 2.076, 3.281], [7.325, 3.692, 10.283], [10.129, 5.621, 9.106], [10.558, 7.093, 0.871], [0.71, 9.482, 5.324], [5.125, 5.161, 0.854], [10.254, 1.623, 8.188], [8.423, 8.198, 6.479], [3.207, 10.3, 7.727]], "Si": [[2.563, 7.875, 1.082], [10.032, 0.938, 9.679], [10.656, 0.554, 6.987], [7.176, 2.123, 6.474], [3.001, 9.823, 3.332], [4.114, 2.767, 8.983], [1.786, 4.937, 1.697], [2.124, 4.404, 4.612], [10.651, 8.715, 0.427], [4.239, 7.962, 9.668]], "Zr": [[5.22, 10.775, 8.03], [5.893, 5.021, 10.029], [8.829, 3.884, 8.734], [6.963, 7.355, 7.543], [6.182, 10.705, 2.431], [4.428, 3.295, 1.686], [9.655, 6.016, 2.627], [0.287, 5.726, 7.375], [1.163, 1.532, 2.992], [10.353, 3.196, 5.104], [7.606, 10.14, 5.391], [1.793, 10.021, 9.552], [9.77, 3.099, 1.468], [10.76, 9.3, 3.602], [2.091, 1.852, 10.989], [7.323, 9.612, 10.575], [6.032, 6.954, 1.728], [9.798, 9.021, 7.969], [6.872, 1.788, 11.038], [2.071, 8.988, 6.572], [4.942, 7.977, 5.021], [8.982, 6.616, 10.571], [7.242, 2.834, 3.765], [3.884, 5.586, 7.096]]}}, "run_times": ["melt and quench on the learned potential PET-MAD-S 1.6 (with VASP's single points, to correct its pressure), 6 runs (99 to 102 atoms): 3,998 to 4,612 s each on 4 vCPUs (AMD EPYC).", "r²SCAN+rVV10 relaxation in VASP, 6 runs (99 to 102 atoms): 288 to 1,504 s each on 16 vCPUs (AMD EPYC, Intel Xeon).", "r²SCAN response to a field in VASP, 4 runs (99 to 102 atoms): 1,704 to 2,581 s each on 16 vCPUs (AMD EPYC).", "r²SCAN+rVV10 force constants in VASP, 4 runs (99 to 102 atoms): 571 to 678 s each on 16 vCPUs (AMD EPYC).", "r²SCAN+rVV10 elastic constants in VASP, 6 runs (99 to 102 atoms): 639 to 1,231 s each on 16 vCPUs (AMD EPYC, Intel Xeon).", "HSE06 levels in VASP, 4 runs (99 to 102 atoms): 125 to 313 s each on 16 vCPUs (AMD EPYC, Intel Xeon).", "r²SCAN optical spectrum in VASP, 4 runs (99 to 102 atoms): 603 to 833 s each on 16 vCPUs (AMD EPYC)."]}